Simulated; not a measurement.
{"formula": "Mn2Sb2O7", "space_group": "P3_121", "property": "a calculation that gave no result", "of": {"calculation": "magnetocrystalline anisotropy", "settings": {"functional": "r2SCAN", "self-consistent": false}}, "method": {"name": "magnetocrystalline anisotropy, for the crystal as relaxed in r²SCAN+U (U = 1.7 eV on Mn)", "program": "dft"}, "notes": ["The remaining notes are on the crystal's structure and ground state.", "In our tests on oxides of divalent Mn or Ni, the gap in r²SCAN with a U was mostly too narrow, by up to 1.8 eV.", "r²SCAN+U can choose the wrong magnetic order, or give one to a crystal that really has none."], "caution": "The crystal's structure or ground state is in some doubt; see the notes after the results.", "structure": {"cell": {"a": 7.237, "c": 17.362}, "sites": [["Mn", "3a", 0.132, 0, "1/3"], ["Mn", "3b", 0.1816, 0, "5/6"], ["Mn", "6c", 0.1244, 0.4873, 0.3302], ["Sb", "3a", 0.6874, 0, "1/3"], ["Sb", "3b", 0.6664, 0, "5/6"], ["Sb", "6c", 0.1635, 0.5002, 0.8293], ["O", "6c", 0.031, 0.2286, 0.5298], ["O", "6c", 0.0373, 0.1848, 0.0545], ["O", "6c", 0.0558, 0.6126, 0.4645], ["O", "6c", 0.0589, 0.6896, 0.0535], ["O", "6c", 0.1529, 0.5605, 0.72], ["O", "6c", 0.1751, 0.435, 0.9374], ["O", "6c", 0.1974, 0.5544, 0.1905]], "relaxed_in": "r²SCAN+U (U = 1.7 eV on Mn)", "starting_structure": "a measured one from the Crystallography Open Database"}, "ground_state": {"method": "r²SCAN+U", "program": "dft", "energy_above_hull_meV_per_atom": 21, "magnetic_order": "ferrimagnetic", "kind_of_order_is_decided_in_this_method": false}, "notes_on_the_results": {"notes": ["The anisotropy is not settled, since the spins' response to spin–orbit coupling comes out unstable. An unstable response may be the method's fault, or the calculated collinear order may be no minimum.", "The remaining notes are on the crystal's structure and ground state.", "The magnetic order is undecided, since the lowest states are too close to rank with confidence.", "The gap depends on the order: in r²SCAN+U and on the same k-points, another state, with a net moment of 5.0 μB per formula unit, has a gap that is 0.08 eV narrower."]}, "run_times": {"this_calculation": ["r²SCAN single point with force-theorem magnetic anisotropy, stopped by an error, 3 runs (66 atoms, 36 k-points, spin-polarised): 11 to 17 min each on 16 vCPUs (AMD EPYC), summing to 40 min."]}}